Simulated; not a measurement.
{"formula": "BaMnRhO6", "space_group": "P312", "property": "effective masses", "method": {"name": "r²SCAN without spin–orbit coupling or phonons, as the bare bands' conductivity masses, averaged over each edge's carriers at 300 K", "program": "The DFT code and BoltzTraP2 26.3.1", "known_error": "Our tests don't cover masses that fail their checks, or that are from a gap under 0.1 eV."}, "notes": ["Carrier masses, by BoltzTraP2 on the DFT code's bands in r²SCAN without spin–orbit coupling, whose gap is 0.07 eV. They are averaged over the carriers in all of a band edge's valleys at 300 K, with one relaxation time. Below, k is in the reciprocal axes of the conventional cell. The figures in these notes are only a guide, and aren't given as values.", "The remaining notes are on the crystal's structure and ground state.", "r²SCAN can choose the wrong magnetic order, or give one to a crystal that really has none."], "caution": "Some of these results are doubtful; see the notes after them.", "structure": {"cell": {"a": 5.087, "c": 5.715}, "sites": [["Ba", "1a", 0, 0, 0], ["Mn", "1d", "1/3", "2/3", 0.5], ["Rh", "1f", "2/3", "1/3", 0.5], ["O", "6l", 0.0072, 0.3888, 0.6843]], "relaxed_in": "r²SCAN", "starting_structure": "a calculated one from the Alexandria database"}, "values": {"electron_mass_mₑ": null, "hole_mass_mₑ": null}, "ground_state": {"method": "r²SCAN", "program": "dft", "energy_above_hull_meV_per_atom": 92, "magnetic_order": "ferrimagnetic"}, "notes_on_the_results": {"notes": ["Electrons, whose edge lies at Γ: 3.41 mₑ in the ab plane and 1.44 along c, with a harmonic mean of 2.35. Their density-of-states mass, that of one band with both spins which would hold as many carriers as all their valleys do, is 1.47 mₑ. At the edge's own wavevector, the next band of its spin lies 0.61 eV higher. Among the states within 0.1 eV of the edge, that vertical distance falls to about 0.43 eV. The other spin's edge lies about 2.18 eV higher.", "Holes, whose edge lies at a point near k = (0.67, −0.33, 0.1): 1.33 mₑ in the ab plane and 3.48 along c, with a harmonic mean of 1.68. Their density-of-states mass, that of one band with both spins which would hold as many carriers as all their valleys do, is 1.71 mₑ. At the edge's own wavevector, the next band of its spin lies 0.58 eV lower. Among the states within 0.1 eV of the edge, that vertical distance falls to about 0.35 eV. The other spin's edge lies about 0.13 eV lower.", "With a gap under 0.1 eV the masses are unsure, since a slight error in the levels could close it, or change a light mass greatly.", "The remaining notes are on the crystal's structure and ground state.", "Without a U, the gap in r²SCAN of a compound with moments on an open d shell can be several times too narrow.", "The ground state leaves out spin–orbit coupling, which is strong on Rh, and can change or remove the moments, and with them the order and any gap."]}, "run_times": {"this_property": ["r²SCAN single point with band energies, 5 runs (9 atoms, 8×8×8 k-mesh, spin-polarised): from 13 s (bands at 67 k-points) to 27 s (bands at 320 k-points) on 16 vCPUs (AMD EPYC), summing to 96 s.", "r²SCAN single point with band energies (9 atoms, 8×8×8 k-mesh, bands at 1 k-point, spin-polarised): 25 s on 4 vCPUs (AMD EPYC).", "BoltzTraP2, band interpolation and Boltzmann transport (9 atoms, 4 bands, 294 irreducible k-points): 8 s on 4 vCPUs (Intel Xeon).", "Together these used 28 vCPU-minutes."]}}